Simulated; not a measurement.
{"material": "amorphous Cu₆₄P₂₃Ti₁₃", "nominal_atomic_percent": {"Cu": 64.0, "P": 23.0, "Ti": 13.0}, "how_its_cells_were_made": "The learned potential PET-MAD-S 1.6 cooled 6 melts of about 100 atoms (starting temperature 1600 to 2000 K) at 17 to 22 K/ps, with its pressure corrected to DFT's, to 45% of their starting temperature, and then to 300 K in a few ps. VASP, in r²SCAN at one k-point, without spin, then relaxed each glass's atoms and volume at 0 K. So fast a quench leaves more disorder than a real glass has, and the composition may really crystallise or unmix.", "caution": "Some of these results are doubtful; see the notes after them.", "cell": "Number 1 of 6. One cell's values scatter about the glass's.", "atoms_in_the_cell": {"Cu": 63, "P": 23, "Ti": 13}, "structure": {"method": "A learned potential's quench, relaxed in r²SCAN by VASP.", "cubic_cell_side_angstrom": 10.897, "positions_angstrom": {"Cu": [[4.54, 7.86, 2.75], [9.57, 4.21, 3.49], [5.71, 3.84, 3.59], [3.5, 4.26, 6.49], [8.81, 6.41, 2.47], [1.68, 1.25, 6.93], [3.02, 10.05, 7.23], [7.36, 8.02, 1.09], [3.82, 1.96, 0.41], [6.37, 5.88, 2.32], [10.52, 9.56, 6.83], [2.34, 9.37, 2.98], [10.68, 0.79, 5.3], [10.4, 7.07, 6.97], [0.81, 4.96, 0.8], [1.92, 1.67, 9.45], [7.05, 7.89, 3.53], [3.49, 5.01, 3.96], [8.17, 8.73, 7.6], [2.82, 10.13, 9.83], [4.93, 6.16, 7.25], [8.4, 0.35, 6.57], [3.88, 8.54, 5.13], [9.65, 5.94, 9.15], [0.52, 10.7, 8.94], [10.55, 6.73, 4.22], [5.4, 9.48, 0.91], [2.95, 6.04, 1.61], [1.55, 6.93, 10.42], [5.44, 10.32, 6.61], [3.7, 7.57, 9.36], [3.03, 3.62, 2.11], [9.8, 7.25, 0.42], [0.31, 0.87, 0.35], [7.19, 10.19, 2.54], [2.21, 6.21, 7.79], [0.74, 9.16, 0.0], [6.11, 7.69, 8.64], [1.22, 5.34, 5.68], [1.3, 3.55, 7.7], [9.3, 8.79, 2.6], [6.76, 0.69, 0.55], [6.8, 9.85, 9.69], [1.54, 8.1, 6.03], [0.73, 7.51, 1.98], [8.8, 8.19, 5.29], [2.18, 2.99, 4.84], [6.39, 8.02, 6.1], [1.5, 8.48, 8.47], [7.81, 5.79, 4.6], [10.25, 1.74, 7.75], [3.8, 10.86, 4.42], [5.13, 6.92, 0.51], [4.21, 1.78, 6.16], [5.38, 6.34, 4.6], [0.11, 9.22, 4.29], [1.09, 4.85, 3.23], [3.05, 8.34, 0.83], [5.02, 4.43, 1.0], [10.78, 3.19, 5.82], [10.11, 8.4, 9.09], [2.19, 7.08, 3.78], [5.05, 0.71, 2.3]], "P": [[4.99, 5.61, 9.56], [0.82, 5.18, 9.18], [5.76, 9.53, 4.42], [5.92, 2.71, 10.6], [7.79, 2.83, 3.77], [4.73, 9.52, 8.63], [6.15, 4.67, 5.96], [0.28, 2.52, 3.65], [9.73, 5.22, 5.81], [8.05, 7.62, 9.8], [8.75, 10.4, 4.5], [9.4, 4.87, 0.93], [4.1, 2.18, 3.84], [0.26, 10.14, 2.0], [3.39, 10.6, 1.1], [1.58, 2.71, 0.62], [9.19, 10.6, 8.58], [1.78, 10.38, 5.38], [6.46, 1.49, 6.98], [3.23, 6.51, 5.77], [8.36, 4.0, 8.55], [9.01, 1.55, 0.45], [3.42, 2.66, 8.1]], "Ti": [[8.13, 3.23, 6.21], [1.99, 1.1, 2.63], [7.31, 5.26, 10.38], [7.78, 6.05, 7.26], [6.45, 1.01, 4.54], [9.53, 0.96, 2.78], [7.83, 1.63, 9.17], [10.27, 3.31, 10.07], [2.91, 4.28, 9.98], [4.96, 1.0, 8.99], [7.62, 3.31, 1.48], [5.81, 3.68, 8.2], [9.07, 9.99, 0.18]]}}, "density": {"method": "The volume that VASP's r²SCAN gave after the learned potential's quench.", "known_error": "Against 31 measured amorphous metals it was 3% high on average, and its root-mean-square error in a change was 9%.", "g_per_cm3": 6.85}, "resistivity": {"method": "Calculated by the Kubo–Greenwood formula, in r²SCAN without spin, by our plane-wave PAW DFT code, at 500 eV on a shifted 3×3×3 mesh. The formula's delta function is broadened to a half-width of 0.1 eV at 1/e of its height. The conductivity is averaged over the axes. The structure is VASP's relaxed one, with no thermal motion, so the temperature enters only by the Fermi function. Spin–orbit coupling, localisation beyond the cell, and a real sample's impurities, voids and surfaces are left out.", "known_error": "It narrowly missed our bar on 93 measured amorphous metals with under 40% of Mn, Fe and Co. It was about 10% low on average, and the root-mean-square error of the logarithm was 26% (32% among films), against 53% for one constant. By a split made afterwards, the 71 that are based on transition metals give 21% against 28%, with 83% of clearly different pairs in the right order, where our bar is 85%. All ten that measure over 300 µΩ cm came out at 0.4 to 0.7 of that. Only one of the 93 held nitrogen, and none was a boride or phosphide of an early transition metal.", "at_300_k_microohm_cm": 239.0, "at_other_broadenings_microohm_cm": {"0.05 eV": 269.0, "0.2 eV": 239.0, "0.4 eV": 216.0}, "notes_on_the_results": {"cautions": ["The ten checked alloys that were calculated at over 200 µΩ cm came out at 0.5 to 1.4 of their measured values, and mostly too low."]}}, "density_of_states": {"method": "Our sums over the same levels, in r²SCAN without spin, by our plane-wave PAW DFT code, each broadened by exp(−x²/s²) with s = 0.15 eV, and counting both spins.", "known_error": "It wasn't checked against measurements. A measured Sommerfeld coefficient is larger than the bare one, by the electrons' coupling to vibrations and spins.", "at_the_fermi_level_per_ev_and_atom": 0.33}, "notes_on_the_results": {"caution": ["Some or all of this alloy's cells have partly unmixed, into domains about as wide as a cell. So the values can depend on the cell's size, and needn't be a uniform glass's."]}, "run_times": ["r²SCAN ground state and Kubo–Greenwood sums in our DFT code (99 atoms): 199 s on 16 vCPUs (AMD EPYC)."]}